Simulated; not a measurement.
{"subject": "Segregation of F as an interstitial to the Σ5 (310)[001] symmetric tilt boundary of RuAl (CsCl type)", "series": ["Guests as interstitials at the Σ5 (310)[001] symmetric tilt boundary of RuAl (CsCl type), in which the guest changes", "F as an interstitial at the grain boundaries of RuAl (CsCl type), in which the boundary changes"], "method": "Plane-wave PAW r²SCAN, at a cutoff of 570 eV, with no spin–orbit coupling, zero-point energy or entropy. The periodic cell has 156 sites and one guest for every 0.84 nm² of the boundary, 8.9 Å from its images. Its size is fixed, and its second boundary, whose atoms are held, is 12.5 Å away. The learned potential PET-MAD proposed forms at the boundary from 66 starts. r²SCAN relaxed 7 of those forms, mostly the likeliest to be lowest. The perfect crystal, in a cell of 128 sites, was searched likewise. Throughout, the perfect crystal included, the guest is an added atom. It may prefer another sort of site, which isn't compared here. A guest beside a vacancy wasn't tried, and a large one may lie lower there. Relaxations ran to 0.015 eV/Å, looser than the program's default, on 4 k-points with a Gaussian smearing of 0.25 eV. Each energy is a single point on 26 k-points, at a smearing of 0.15 eV, with a search for lower electronic states, extrapolated to no smearing. In those the program solves a few k-points and interpolates to the rest, which isn't its default, and the search's trials take a coarser mesh. The other cells' meshes are about as dense. The other methods are such single points on r²SCAN's lowest structures, scaled to their own volume of RuAl: PBEsol (510 eV, lengths × 0.9975) and RPBE (510 eV, lengths × 1.0131). Neighbours are an element's atoms up to 1.25 times as far as its nearest. A segregation energy is a form's energy less that of the guest's lowest form in the perfect crystal, so a negative one means that the boundary binds it. Whether the guest would dissolve or precipitate isn't tested.", "known_errors": "In our tests on 6 cases in conducting compounds, twice the area moved the lowest segregation energy by 0.03 eV on average (3% of the mean size, and at most 0.05 eV), and the change in the work of separation by 0.02 eV on average (2% of the mean size, and at most 0.03 eV). Harder searches on other potentials found a form over 0.05 eV lower, in the bulk or at the boundary, in 1 of 20 random cases, and on the faces in 1 of 20. The wider cells were of NiAl, RuAl and TiN, the searches were in those, ZrN and TaN, and neither had a silicide or an antisite. An added guest in a conducting compound has many forms. ", "lab_check": "Too few measurements could be compared to pass or fail our segregation energies in conducting compounds. Against the only one, a loosely measured free energy in NiAl, r²SCAN bound the guest too strongly, by 438% of the measured size.", "clean_boundary": {"method": "r²SCAN", "crystal": "CsCl type", "sigma": 5, "disorientation_deg": 36.87, "energy_J_m2": 1.424, "excess_volume_A": 0.25, "work_of_separation_J_m2": 3.66, "roomiest_hole_radius_A": 2.05, "roomiest_hole_radius_in_the_bulk_A": 1.67, "repeat_in_coincidence_cells": 1, "found_by": "A search of 759 trials on interatomic potentials, ranked by the learned PET-MAD, varied the grains' slide, the boundary's number of atoms and its repeat, at the crystal's composition. r²SCAN relaxed the lowest candidates, and this is the lowest of those that ended soundly, or the simplest that ties with it."}, "in_the_perfect_crystal": [{"form": "interstitial", "r²SCAN": {"nearest_site_of_the_clean_cell_A": 1.64, "guest_to_neighbours_A": {"Al": [1.89, 1.89], "Ru": [2.11, 2.12]}, "guest_Voronoi_volume_A3": 10.1, "largest_move_of_the_host_A": 0.47, "guest_Bader_charge_e": -0.96}}], "at_the_boundary": [{"form": "interstitial, 0.5 Å from the plane", "such_places_per_nm2": 3.55, "r²SCAN": {"nearest_site_of_the_clean_cell_A": 1.33, "guest_to_neighbours_A": {"Al": [1.72, 1.74]}, "guest_Voronoi_volume_A3": 12.5, "largest_move_of_the_host_A": 0.41, "guest_Bader_charge_e": -1.02, "segregation_energy_eV": -2.64}}, {"form": "interstitial, 0.6 Å from the plane", "such_places_per_nm2": 7.11, "r²SCAN": {"nearest_site_of_the_clean_cell_A": 1.39, "guest_to_neighbours_A": {"Al": [1.75, 1.76]}, "guest_Voronoi_volume_A3": 12.0, "largest_move_of_the_host_A": 0.39, "guest_Bader_charge_e": -1.03, "segregation_energy_eV": -2.64}}, {"form": "interstitial, 3.5 Å from the plane", "such_places_per_nm2": 3.55, "r²SCAN": {"nearest_site_of_the_clean_cell_A": 1.15, "guest_to_neighbours_A": {"Al": [1.97, 1.97], "Ru": [2.22, 2.29]}, "guest_Voronoi_volume_A3": 11.3, "largest_move_of_the_host_A": 1.15, "guest_Bader_charge_e": -0.97, "segregation_energy_eV": -1.43}}, {"form": "interstitial, 1.5 Å from the plane", "such_places_per_nm2": 3.55, "r²SCAN": {"nearest_site_of_the_clean_cell_A": 1.91, "guest_to_neighbours_A": {"Al": [2.03, 2.03], "Ru": [2.23, 2.23, 2.3, 2.64]}, "guest_Voronoi_volume_A3": 11.0, "largest_move_of_the_host_A": 0.34, "guest_Bader_charge_e": -0.9, "segregation_energy_eV": -1.4}}, {"form": "interstitial, 0.2 Å from the plane", "such_places_per_nm2": 3.55, "r²SCAN": {"nearest_site_of_the_clean_cell_A": 1.4, "guest_to_neighbours_A": {"Ru": [2.13, 2.19, 2.19, 2.21], "Al": [2.56, 2.56, 2.91, 2.91]}, "guest_Voronoi_volume_A3": 12.2, "largest_move_of_the_host_A": 0.85, "guest_Bader_charge_e": -0.75, "segregation_energy_eV": -1.07}}], "lowest_form": {"segregation_energy_eV": {"r²SCAN": -2.64, "PBEsol": -2.66, "RPBE": -2.63}, "agreement": "The methods agree on the sign. In r²SCAN, PBEsol and RPBE the boundary binds the guest. They span 0.03 eV, or 1% of the largest."}, "cohesion": {"method": "The cell is parted at the weakest cut that was found for the clean boundary (others may be as weak) by 13 Å of vacuum, with a dipole correction, and relaxed. The change in the work of separation is the guest's energy on the faces less that in its lowest form at the boundary (Rice and Wang's measure), so a positive one strengthens it and a negative one embrittles it. This is ideal brittle parting, with no plasticity, and it matters only as far as the guest gathers there. r²SCAN relaxed 6 of the potential's forms on the faces.", "lab_check": "Too few measurements could be compared to pass or fail our changes to cohesion in conducting compounds. r²SCAN had the right sign for 0 of 2 guests that mechanical tests find to strengthen NiAl's boundaries, or for 2 of 2 with the guest left where the cut finds it. No other compound was checked.", "doubts": ["Some of these results are doubtful; see the notes after them."], "with_the_guest_in_its_lowest_form_on_or_just_under_either_face": {"form": "added, 0.7 Å beyond the outermost plane of a face that ends in Ru", "r²SCAN": {"guest_to_neighbours_A": {"Al": [1.69]}, "largest_move_of_the_host_A": 0.19, "guest_Bader_charge_e": -0.92, "change_in_work_function_eV": 0.37, "segregation_energy_eV": -5.48}, "change_in_work_of_separation_eV_per_guest": {"r²SCAN": -2.83, "PBEsol": -2.82, "RPBE": -2.94}, "at_this_coverage": {"r²SCAN": {"J_m2": -0.54, "percent_of_the_clean_work": -14.7}}, "agreement": "The methods agree on the sign. In r²SCAN, PBEsol and RPBE it lowers the work of separation of the boundary. They span 0.12 eV, or 4% of the largest."}, "with_the_guest_left_where_that_cut_finds_it": {"form": "added, 1.8 Å beyond the outermost plane of a face that ends in Al", "r²SCAN": {"guest_to_neighbours_A": {"Al": [1.68]}, "largest_move_of_the_host_A": 0.22, "guest_Bader_charge_e": -0.92, "change_in_work_function_eV": 0.77, "segregation_energy_eV": -5.37}, "change_in_work_of_separation_eV_per_guest": {"r²SCAN": -2.73, "PBEsol": -2.77, "RPBE": -2.89}, "at_this_coverage": {"r²SCAN": {"J_m2": -0.52, "percent_of_the_clean_work": -14.2}}, "agreement": "The methods agree on the sign. In r²SCAN, PBEsol and RPBE it lowers the work of this parting, which isn't the easiest. They span 0.16 eV, or 6% of the largest."}, "notes_on_the_results": {"doubts": ["In r²SCAN, PBEsol and RPBE, on the faces, the cell without the guest is magnetic, and the guest can change its moments."]}}, "structure": {"about": "The lowest form at the boundary, relaxed in r²SCAN, in Å, from the guest outwards. The boundary is normal to z.", "cell": [[8.949, 0.0, 0.0], [0.0, 9.433, 0.0], [0.0, 0.0, 25.033]], "atoms": "F 0.00 0.00 0.00; Al 0.00 -0.17 1.71; Al 0.00 -1.07 -1.37; Ru -1.56 1.97 0.19; Ru 1.56 1.97 0.19; Al 0.00 1.79 -2.01; Al 0.00 -3.07 0.43; Ru -1.50 0.01 -2.91; Ru 1.50 0.01 -2.91; Al -2.99 -0.86 -1.12; Al 2.99 -0.86 -1.12; Al -2.98 0.00 1.46; Al 2.98 0.00 1.46; Ru -1.52 -2.02 2.19; Ru 1.53 -2.02 2.19; Al 0.00 2.69 2.18; Ru -1.50 0.89 3.22; Ru 1.51 0.89 3.22; Ru -1.51 -2.94 -1.69; Ru 1.52 -2.94 -1.69; Al -2.97 1.77 -1.97; Al 2.97 1.77 -1.97; Ru 0.00 3.93 -0.78; Al 0.00 -1.89 -3.84; Al -2.99 -3.05 0.40; Al 2.99 -3.05 0.40; Al 0.00 -1.05 4.16; Al -3.00 2.70 2.20; Al 3.01 2.70 2.20; Ru -4.47 1.79 0.16; Al 0.00 1.07 -4.75; Ru -1.49 2.93 -3.69; Ru 1.50 2.93 -3.68; Ru -1.51 4.55 1.22; Ru 1.51 4.55 1.22; Ru -3.01 3.92 -0.78; Ru 3.01 3.92 -0.78; Al 0.00 -3.85 3.19; Al -2.99 -1.89 -3.74; Al 3.00 -1.89 -3.74; Al -2.99 -1.04 4.11; Al 2.99 -1.04 4.11; Ru -4.47 0.02 -2.86; Ru -4.47 -1.97 2.14; Al 0.00 1.85 5.09; Al 0.00 -4.55 -3.03; Ru -4.47 0.87 3.21; Ru -4.47 -2.88 -1.69; Ru -1.49 3.69 4.04; Ru 1.49 3.69 4.04; Al -2.99 1.08 -4.74; Al 3.00 1.08 -4.74; Al -3.00 -3.85 3.19; Al 3.00 -3.85 3.19; Ru -1.50 -0.86 -5.64; Ru 1.50 -0.86 -5.64; Ru 1.50 -2.91 5.06; Ru -1.50 -2.91 5.06; Ru 1.50 -0.06 5.99; Ru -1.50 -0.06 5.99; Al -2.99 1.85 5.09; Al 2.99 1.85 5.09; Ru -1.50 -3.67 -4.80; Ru 1.50 -3.67 -4.80; Al -3.00 -4.56 -3.03; Al 3.00 -4.56 -3.03; Ru -4.47 2.92 -3.66; Ru -4.47 4.54 1.22; Al 0.00 3.83 -5.64; Ru -1.49 1.99 -6.60; Ru 1.49 1.99 -6.60; Ru -4.47 3.69 4.05; Al 0.00 -2.69 -6.66; Al 0.00 -1.92 6.94; Ru -4.47 -0.86 -5.62; Ru -4.47 -2.90 5.05; Al -2.99 3.83 -5.64; Al 2.99 3.83 -5.64; Ru 4.47 -0.07 5.98; Al 0.00 0.07 -7.48; Al 0.00 4.61 5.92; Ru -4.47 -3.67 -4.80; Ru -1.49 2.78 6.94; Ru 1.49 2.78 6.94; Al 2.99 -2.69 -6.66; Al -2.99 -2.69 -6.66; Al 2.98 -1.92 6.94; Al -2.98 -1.92 6.94; Al 0.00 0.86 7.84; Al 2.99 0.07 -7.48; Al -2.99 0.07 -7.48; Al -2.98 4.61 5.92; Al 2.98 4.61 5.92; Ru -4.47 2.00 -6.60; Al 2.98 0.86 7.84; Al -2.99 0.86 7.84; Ru 4.47 2.78 6.95; Ru 1.49 -3.86 7.78; Ru -1.49 -3.86 7.78; Ru 1.49 -1.76 -8.53; Ru -1.49 -1.76 -8.53; Ru -1.49 -4.61 -7.54; Ru 1.49 -4.61 -7.54; Al 0.00 2.99 -8.48; Ru 1.49 -1.02 8.89; Ru -1.49 -1.02 8.89; Al 2.98 2.99 -8.48; Al -2.98 2.99 -8.48; Ru 1.49 1.06 -9.33; Ru -1.49 1.06 -9.33; Al 0.00 3.79 8.83; Ru 4.47 -3.86 7.78; Ru 4.47 -1.76 -8.53; Ru 4.47 -4.61 -7.54; Al 0.00 -2.98 9.54; Ru 4.47 -1.02 8.89; Ru 1.49 1.92 9.71; Ru -1.49 1.92 9.71; Al 2.98 3.79 8.83; Al -2.98 3.79 8.83; Al 0.00 -3.67 -9.39; Ru 4.47 1.06 -9.33; Al 0.00 -0.72 -10.38; Al 2.98 -2.98 9.54; Al -2.98 -2.98 9.54; Al 2.98 -3.67 -9.39; Al -2.98 -3.67 -9.39; Al 0.00 0.16 10.53; Al 2.98 -0.72 -10.38; Al -2.98 -0.72 -10.38; Ru 4.47 1.92 9.71; Al 2.98 0.16 10.53; Al -2.98 0.16 10.53; Al 0.00 1.95 -11.04; Ru 1.49 3.92 -10.47; Ru -1.49 3.92 -10.47; Al 2.98 1.95 -11.04; Al -2.98 1.95 -11.04; Ru 1.49 -2.54 -11.31; Ru -1.49 -2.54 -11.31; Al 0.00 2.75 11.47; Ru 0.00 -1.93 11.73; Ru 1.49 -4.65 10.87; Ru -1.49 -4.65 10.87; Ru 4.47 3.92 -10.47; Al 2.98 2.75 11.47; Al -2.98 2.75 11.47; Ru 2.98 -1.93 11.73; Ru -2.98 -1.93 11.73; Ru 4.47 -2.54 -11.31; Ru 1.49 0.22 -12.39; Ru -1.49 0.22 -12.39; Ru 4.47 -4.65 10.87; Al 0.00 -4.37 -12.14; Ru 4.47 0.22 -12.39; Al 2.98 -4.37 -12.14; Al -2.98 -4.37 -12.14"}, "run_times": ["relaxations with the learned potential PET-MAD, which propose the guest's sites, 3 runs (128 to 156 atoms): 161 to 547 s each on 16 vCPUs (AMD EPYC).", "r²SCAN relaxation, 20 runs (128 to 157 atoms): 159 to 689 s each on 8 vCPUs (AMD EPYC).", "r²SCAN single point, with a search for lower electronic states, in the DFT code, 3 runs (128 to 157 atoms): 35 to 288 s each on one H100.", "r²SCAN single point, with a search for lower electronic states, in the DFT code, 12 runs (129 to 157 atoms): 49 to 388 s each on one H200.", "PBEsol stresses of the perfect crystal, for its lattice, in the DFT code (2 atoms): 5 s on 16 vCPUs (AMD EPYC).", "PBEsol single point, with a search for lower electronic states, in the DFT code, 7 runs (128 to 157 atoms): 20 to 159 s each on one H200.", "RPBE stresses of the perfect crystal, for its lattice, in the DFT code (2 atoms): 5 s on 16 vCPUs (AMD EPYC).", "RPBE single point, with a search for lower electronic states, in the DFT code, 2 runs (128 to 129 atoms): 22 to 33 s each on one H100.", "RPBE single point, with a search for lower electronic states, in the DFT code, 5 runs (156 to 157 atoms): 25 to 100 s each on one H200.", "r²SCAN relaxation, 11 runs (156 to 157 atoms): 23 to 65 s each on one H200."]}